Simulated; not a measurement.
{"formula": "YMgInS4", "space_group": "Imma", "property": "effective masses", "method": {"name": "r²SCAN without spin–orbit coupling or phonons, as the bare bands' conductivity masses, averaged over each edge's carriers at 300 K", "program": "The DFT code and BoltzTraP2 26.3.1", "known_error": "In our tests against HSE06 with spin–orbit coupling, r²SCAN's mean masses were 8% off for the electrons of 12 semiconductors and 13% off for the holes of nine, which were mostly too light."}, "notes": ["A carrier's mass is the harmonic mean over directions.", "The distance to the next band is the least at one k-point, among the states within 0.1 eV of the edge.", "Spin–orbit coupling on its heavy atoms can change the masses markedly.", "The remaining notes are on the crystal's structure and ground state.", "The gap in r²SCAN is typically 20 to 30% too narrow, by our tests."], "structure": {"cell": {"a": 7.718, "b": 7.772, "c": 10.917}, "sites": [["Y", "4a", 0, 0, 0], ["Mg", "4c", 0.25, 0.25, 0.25], ["In", "4e", 0, 0.25, 0.6317], ["S", "8h", 0, 0.0213, 0.2485], ["S", "8i", 0.2446, 0.25, 0.0089]], "relaxed_in": "r²SCAN", "starting_structure": "a calculated one from the Alexandria database"}, "values": {"electron_mass_mₑ": 0.23, "electron_masses_by_direction_mₑ": {"along a": 0.21, "along c": 0.23, "along b": 0.25}, "electron_density_of_states_mass_mₑ": 0.22, "effective_density_of_conduction_states_at_300_K_per_cm3": 2.6e+18, "conduction_bottom_at": "Γ", "distance_to_the_next_conduction_band_eV": 1.01, "hole_mass_mₑ": 1.1, "hole_masses_by_direction_mₑ": {"along b": 0.87, "along c": 1.1, "along a": 1.5}, "hole_density_of_states_mass_mₑ": 1.9, "effective_density_of_valence_states_at_300_K_per_cm3": 6.6e+19, "valence_top_at": "Γ", "distance_to_the_next_valence_band_eV": 0.0}, "ground_state": {"method": "r²SCAN", "program": "dft", "energy_above_hull_meV_per_atom": 28, "magnetic_order": "none"}, "run_times": {"this_property": ["r²SCAN single point with band energies (14 atoms, 3×3×3 k-mesh, bands at 38 k-points): 14 s on 4 vCPUs (AMD EPYC).", "r²SCAN single point with band energies, 5 runs (14 atoms, 3×3×3 k-mesh): from 11 s (bands at 93 k-points) to 21 s (bands at 320 k-points) on 16 vCPUs (AMD EPYC), summing to 78 s.", "BoltzTraP2, band interpolation and Boltzmann transport (14 atoms, 6 bands, 508 irreducible k-points): 16 s on 4 vCPUs (AMD EPYC).", "Together these used 23 vCPU-minutes."]}}